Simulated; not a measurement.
{"series": "Ions by the loss of OEt from MoOₙ(OEt), in the gas", "what_changes": "the number of O ligands, n", "about": "These values are gathered from the members' own records, and the series may have further members that aren't given here. A pair of members is compared in the methods that have both. The methods disagree on it if two put it in opposite orders, each by more than any stated margin, and it's otherwise too close to tell if one is within that margin. Signs are counted likewise. A percentage is null where the mean size is within the margin. Agreement between methods doesn't show that they're right.", "quantities": [{"quantity": "the threshold at 0 K of dissociative attachment, with the electron on what is lost, in eV", "methods_and_checks": ["A threshold is the least energy that an electron has to bring for the parts at rest, with no barrier or resonance calculated, and a negative one means that the step gives out energy. Single points in PySCF, in a triple-zeta basis with diffuse functions (quadruple zeta for CCSD(T)), on ωB97X-D3(BJ) structures, with a shared spin–orbit shift and, unless the value is vertical, zero-point energy. A member may never have been made. Each ion has the lowest form that any start reached. Other isomers weren't searched for, and may lie lower. Thresholds of attachment aren't checked against measurements."], "members": [{"member": "e⁻ + Mo(OEt) → Mo + OEt⁻", "ωB97M-V": 1.44, "PBE0-D3(BJ)": 1.4, "r²SCAN-D4": 1.41, "B2GP-PLYP-D3(BJ)": 1.54, "CCSD(T)": 1.41}, {"member": "e⁻ + MoO(OEt) → MoO + OEt⁻", "ωB97M-V": 2.9, "PBE0-D3(BJ)": 2.86, "r²SCAN-D4": 2.86, "B2GP-PLYP-D3(BJ)": 3.05, "CCSD(T)": 2.98}, {"member": "e⁻ + MoO2(OEt) → MoO2 + OEt⁻", "ωB97M-V": 2.84, "PBE0-D3(BJ)": 2.84, "r²SCAN-D4": 2.87, "B2GP-PLYP-D3(BJ)": 2.97, "CCSD(T)": 2.94}], "agreement": {"margin": 0.05, "all methods": {"on_each_member's_sign": {"agree": 3, "disagree": 0}, "on_each_pair's_order": {"agree": 2, "disagree": 0, "too_close_to_tell": 1}}, "PBE0-D3(BJ) against ωB97M-V": {"on_each_member's_sign": {"agree": 3, "disagree": 0}, "on_each_pair's_order": {"agree": 2, "disagree": 0, "too_close_to_tell": 1}, "mean_difference": -0.0267, "mean_absolute_difference_as_percent_of_the_mean_size": 1.1, "mean_absolute_difference_in_changes_between_members_as_percent_of_their_mean_size": 2.7}, "r²SCAN-D4 against ωB97M-V": {"on_each_member's_sign": {"agree": 3, "disagree": 0}, "on_each_pair's_order": {"agree": 2, "disagree": 0, "too_close_to_tell": 1}, "mean_difference": -0.0133, "mean_absolute_difference_as_percent_of_the_mean_size": 1.4, "mean_absolute_difference_in_changes_between_members_as_percent_of_their_mean_size": 4.8}, "B2GP-PLYP-D3(BJ) against ωB97M-V": {"on_each_member's_sign": {"agree": 3, "disagree": 0}, "on_each_pair's_order": {"agree": 3, "disagree": 0}, "mean_difference": 0.127, "mean_absolute_difference_as_percent_of_the_mean_size": 5.3, "mean_absolute_difference_in_changes_between_members_as_percent_of_their_mean_size": 3.4}, "CCSD(T) against ωB97M-V": {"on_each_member's_sign": {"agree": 3, "disagree": 0}, "on_each_pair's_order": {"agree": 2, "disagree": 0, "too_close_to_tell": 1}, "mean_difference": 0.05, "mean_absolute_difference_as_percent_of_the_mean_size": 2.9, "mean_absolute_difference_in_changes_between_members_as_percent_of_their_mean_size": 8.9}}}, {"quantity": "the threshold at 0 K of dissociative ionisation, in eV", "methods_and_checks": ["A threshold is the least energy that an electron has to bring for the parts at rest, with no barrier or resonance calculated, and a negative one means that the step gives out energy. Single points in PySCF, in a triple-zeta basis with diffuse functions (quadruple zeta for CCSD(T)), on ωB97X-D3(BJ) structures, with a shared spin–orbit shift and, unless the value is vertical, zero-point energy. A member may never have been made. Each ion has the lowest form that any start reached. Other isomers weren't searched for, and may lie lower. The check that follows covers only the members that are marked as within it. On 16 measured thresholds of dissociative ionisation (of halomethanes, three hydrides and three carbonyls), ωB97M-V is off by a mean of 0.25 eV (2.1%), which passes the limit of 3% that was set beforehand, as do its trends."], "members": [{"member": "e⁻ + Mo(OEt) → Mo⁺ + OEt + 2 e⁻", "note": "OEt keeps 1 imaginary mode, of up to 64i cm⁻¹, which pushing the atoms that way didn't remove.", "ωB97M-V": 9.9, "PBE0-D3(BJ)": 10.05, "r²SCAN-D4": 10.38, "B2GP-PLYP-D3(BJ)": 10.12, "CCSD(T)": 10.15}, {"member": "e⁻ + MoO(OEt) → MoO⁺ + OEt + 2 e⁻", "note": "The methods disagree on the spin of MoO⁺: the doublet is lower in ωB97M-V, by up to 0.10 eV. The relaxed MoO⁺ is taken as the quartet in every method. OEt keeps 1 imaginary mode, of up to 64i cm⁻¹, which pushing the atoms that way didn't remove.", "ωB97M-V": 11.98, "PBE0-D3(BJ)": 11.95, "r²SCAN-D4": 12.03, "B2GP-PLYP-D3(BJ)": 12.05, "CCSD(T)": 12.05}, {"member": "e⁻ + MoO2(OEt) → MoO2⁺ + OEt + 2 e⁻", "note": "In the reference determinant of B2GP-PLYP-D3(BJ), MoO2⁺ is a mixture of spins (⟨S²⟩ is 0.91, against 0.75 for a pure doublet), which makes B2GP-PLYP-D3(BJ) less sure. OEt keeps 1 imaginary mode, of up to 64i cm⁻¹, which pushing the atoms that way didn't remove.", "ωB97M-V": 13.02, "PBE0-D3(BJ)": 12.99, "r²SCAN-D4": 13.02, "B2GP-PLYP-D3(BJ)": 13.18, "CCSD(T)": 13.06}], "agreement": {"margin": 0.05, "all methods": {"on_each_member's_sign": {"agree": 3, "disagree": 0}, "on_each_pair's_order": {"agree": 3, "disagree": 0}}, "PBE0-D3(BJ) against ωB97M-V": {"on_each_member's_sign": {"agree": 3, "disagree": 0}, "on_each_pair's_order": {"agree": 3, "disagree": 0}, "mean_difference": 0.03, "mean_absolute_difference_as_percent_of_the_mean_size": 0.6, "mean_absolute_difference_in_changes_between_members_as_percent_of_their_mean_size": 5.8}, "r²SCAN-D4 against ωB97M-V": {"on_each_member's_sign": {"agree": 3, "disagree": 0}, "on_each_pair's_order": {"agree": 3, "disagree": 0}, "mean_difference": 0.177, "mean_absolute_difference_as_percent_of_the_mean_size": 1.5, "mean_absolute_difference_in_changes_between_members_as_percent_of_their_mean_size": 15.4}, "B2GP-PLYP-D3(BJ) against ωB97M-V": {"on_each_member's_sign": {"agree": 3, "disagree": 0}, "on_each_pair's_order": {"agree": 3, "disagree": 0}, "mean_difference": 0.15, "mean_absolute_difference_as_percent_of_the_mean_size": 1.3, "mean_absolute_difference_in_changes_between_members_as_percent_of_their_mean_size": 4.8}, "CCSD(T) against ωB97M-V": {"on_each_member's_sign": {"agree": 3, "disagree": 0}, "on_each_pair's_order": {"agree": 3, "disagree": 0}, "mean_difference": 0.12, "mean_absolute_difference_as_percent_of_the_mean_size": 1.0, "mean_absolute_difference_in_changes_between_members_as_percent_of_their_mean_size": 6.7}}}, {"quantity": "the threshold at 0 K of dissociative attachment, with the electron on what remains, in eV", "methods_and_checks": ["A threshold is the least energy that an electron has to bring for the parts at rest, with no barrier or resonance calculated, and a negative one means that the step gives out energy. Single points in PySCF, in a triple-zeta basis with diffuse functions (quadruple zeta for CCSD(T)), on ωB97X-D3(BJ) structures, with a shared spin–orbit shift and, unless the value is vertical, zero-point energy. A member may never have been made. Each ion has the lowest form that any start reached. Other isomers weren't searched for, and may lie lower. Thresholds of attachment aren't checked against measurements."], "members": [{"member": "e⁻ + Mo(OEt) → Mo⁻ + OEt", "note": "OEt keeps 1 imaginary mode, of up to 64i cm⁻¹, which pushing the atoms that way didn't remove.", "ωB97M-V": 2.37, "PBE0-D3(BJ)": 2.51, "r²SCAN-D4": 2.58, "B2GP-PLYP-D3(BJ)": 2.58, "CCSD(T)": 2.36}, {"member": "e⁻ + MoO(OEt) → MoO⁻ + OEt", "note": "The methods disagree on the spin of MoO⁻: the sextet is lower in PBE0-D3(BJ) and r²SCAN-D4, by up to 0.23 eV. The relaxed MoO⁻ is taken as the quartet in every method. OEt keeps 1 imaginary mode, of up to 64i cm⁻¹, which pushing the atoms that way didn't remove.", "ωB97M-V": 3.26, "PBE0-D3(BJ)": 3.4, "r²SCAN-D4": 3.47, "B2GP-PLYP-D3(BJ)": 3.6, "CCSD(T)": 3.4}, {"member": "e⁻ + MoO2(OEt) → MoO2⁻ + OEt", "note": "OEt keeps 1 imaginary mode, of up to 64i cm⁻¹, which pushing the atoms that way didn't remove.", "ωB97M-V": 2.3, "PBE0-D3(BJ)": 2.25, "r²SCAN-D4": 2.4, "B2GP-PLYP-D3(BJ)": 2.71, "CCSD(T)": 2.53}], "agreement": {"margin": 0.05, "all methods": {"on_each_member's_sign": {"agree": 3, "disagree": 0}, "on_each_pair's_order": {"agree": 2, "disagree": 1}}, "PBE0-D3(BJ) against ωB97M-V": {"on_each_member's_sign": {"agree": 3, "disagree": 0}, "on_each_pair's_order": {"agree": 3, "disagree": 0}, "mean_difference": 0.0767, "mean_absolute_difference_as_percent_of_the_mean_size": 4.2, "mean_absolute_difference_in_changes_between_members_as_percent_of_their_mean_size": 19.8}, "r²SCAN-D4 against ωB97M-V": {"on_each_member's_sign": {"agree": 3, "disagree": 0}, "on_each_pair's_order": {"agree": 3, "disagree": 0}, "mean_difference": 0.173, "mean_absolute_difference_as_percent_of_the_mean_size": 6.6, "mean_absolute_difference_in_changes_between_members_as_percent_of_their_mean_size": 11.5}, "B2GP-PLYP-D3(BJ) against ωB97M-V": {"on_each_member's_sign": {"agree": 3, "disagree": 0}, "on_each_pair's_order": {"agree": 2, "disagree": 1}, "mean_difference": 0.32, "mean_absolute_difference_as_percent_of_the_mean_size": 12.1, "mean_absolute_difference_in_changes_between_members_as_percent_of_their_mean_size": 20.8}, "CCSD(T) against ωB97M-V": {"on_each_member's_sign": {"agree": 3, "disagree": 0}, "on_each_pair's_order": {"agree": 2, "disagree": 1}, "mean_difference": 0.12, "mean_absolute_difference_as_percent_of_the_mean_size": 4.8, "mean_absolute_difference_in_changes_between_members_as_percent_of_their_mean_size": 25.0}}}]}